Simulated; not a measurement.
{"fragment": "H", "formula": "H", "covered_by": "CO*, 9 in the cell, or 5.7 a nm²", "face": "Rh(111)", "about": "Part of a network of reactions for the thermal atomic layer deposition of Rh on itself. The slab was cut from the crystal at rev-vdW-DF2's lattice (a = 3.811 Å), and is 6.6 Å thick, with its lowest 50% of atoms held. In rev-vdW-DF2's tests of this slab with Cl, CO and an adatom, a finer k-mesh than the energies' moved an energy of adsorption by up to 0.01 eV (0.6%), a wider cell (where the site was the same) by 0.04 eV (2.1%), and more held layers by 0.06 eV (3.0%), where the percentages are of those energies' mean size. The clean slab has no moment in rev-vdW-DF2, but r²SCAN+rVV10 has a magnetic state that is 3 meV an atom lower, which isn't used.", "method": "Plane-wave PAW DFT in our DFT code. rev-vdW-DF2 made the structures and vibrations, from starts that learned potentials proposed, and r²SCAN+rVV10, optB88-vdW and RPBE are single points on those structures. optB88-vdW is close kin to rev-vdW-DF2, so their agreement shows little. RPBE has no dispersion, so it binds large fragments too weakly, to the slab and to each other. A star marks what is adsorbed. Energies are electronic, with no zero-point energy unless they say so. PET-MAD ran with D3 dispersion. The slab is Rh100, with its lowest 50 atoms held, in a cell of 1.57 nm² by 22.5 Å, with a dipole correction. Its k-mesh is 2×2 shifted for structures and 3×3 for energies, which are extrapolated from a Gaussian smearing of 0.2 eV. Each energy had a search for lower electronic states. rev-vdW-DF2's also tested for a magnet, and the other methods have spin only where it found one. In a bond or a structure the slab's atoms are marked (s) and the layer's (l), and z is from the slab's highest atom under the layer alone. Atoms count as bonded within 1.22 times the sum of their covalent radii plus 0.1 Å, and hollows of different stacking aren't told apart. Wavenumbers are with the slab held still, so by the reduced mass the stretch of a bond to one of its atoms is too low, by up to about half where that atom is much the lighter. The layer is held still too, so the stretch of a heavy atom's bond to one of its light atoms can be several times too low. The layer's copies are spectators, and whatever the equation names is added to them. Every structure has that same count, which stay whole on the slab but are arranged anew, and its energy is taken against the layer alone, as its own search arranged it, which needn't be the lowest way. What is added can squeeze the spectators into the rest of a small cell, which can cost more than on a wide face at this coverage. Only a metal atom that is added, bare or in a complex, may bond to spectators, and not if one of its ligands is their like. Any other bond to one counts as another species, and so as another step. Whether such a layer would form, or last at a process's temperature, isn't tested here.", "the_layer_alone_in_rev-vdW-DF2": {"copies_by_their_bonds": {"C to 3 Rh": 9}}, "known_errors": ["Against 9 binding energies of H, O and small molecules on Ru, Rh and Ir, derived from measurements, the mean absolute error was 0.33 eV (29% of the mean size) in rev-vdW-DF2, 0.49 (43%) in r²SCAN+rVV10, 0.33 (29%) in optB88-vdW and 0.29 (25%) in RPBE. In rev-vdW-DF2, all of them were too strong. RPBE's error is mostly that of NH₃ and two alkanes, which it binds too weakly or not at all. In rev-vdW-DF2, 7 differences between them of over 0.2 eV (0.61 on average) were 25% off, and 100% had the right sign. So rev-vdW-DF2 missed our pass mark (0.2 eV and 25%, with differences under 50% off and 85% right in sign). Trends between faces are barely tested. No measured case had a halogen, a precursor or a large ligand, or was on Mo or a compound.", "That check is of clean faces. Among spectators only two values were checked, water's binding among O on Ru and CO's barrier to burning among O on Rh (with 0.44 of a layer, against the measured 0.5), and the mean absolute error was 0.18 eV (20% of the mean size) in rev-vdW-DF2, 0.33 (37%) in r²SCAN+rVV10, 0.18 (21%) in optB88-vdW and 0.27 (30%) in RPBE. These are too few for a pass.", "A lower arrangement may exist. A fragment that is no step's reactant has seldom had such a start.", "Of 161 random states and tops on covered faces, a search twice as long from another seed found one lower by over 0.1 eV for 29 (18%), by 1.12 eV at most, and only a higher one for 25. It found one for 1 of the 2 that had none.", "In 14 random cases with no spin in the narrower cells, VASP's r²SCAN+rVV10 gave the saddles' heights over their two ends within 0.008 eV of this program's on average (1.0% of their mean size), and 0.04 eV at worst."], "search": "The learned potential PET-MAD relaxed 56 starts, and then 32 changes to the lowest. Another learned potential relaxed the lowest again. DFT relaxed 4 of the proposed structures.", "reaction": "0.5 H2(g) → H*", "its_energy_eV": {"covered": {"rev-vdW-DF2": -0.57, "r²SCAN+rVV10": -0.68, "optB88-vdW": -0.52, "RPBE": -0.44, "range": "0.24 eV, 43% of their mean size (0.16 eV without RPBE)", "signs": "agree"}, "clean": {"rev-vdW-DF2": -0.52, "r²SCAN+rVV10": -0.64, "optB88-vdW": -0.46, "RPBE": -0.37}}, "rise_from_the_clean_face_eV": {"rev-vdW-DF2": -0.05, "r²SCAN+rVV10": -0.05, "optB88-vdW": -0.06, "RPBE": -0.06, "range": "0.01 eV, of values near zero (0.01 eV without RPBE)", "signs": "agree"}, "in_rev-vdW-DF2": {"bonded": "H to 3 Rh", "bonded_on_the_clean_face": "H to 3 Rh", "bonds_to_the_slab_Å": {"H1–Rh(s)": [1.86, 1.86, 1.86]}, "bader_charge_e": -0.14, "work_function_eV": {"the_layer_alone": 6.86, "with_it": 6.86}, "wavenumbers_cm-1": "684 701 1145", "to_the_nearest_spectators_Å": ["H1–C(l) 3.14", "H1–C(l) 3.14", "H1–C(l) 4.13"], "structure_Å": "H1 0.00 0.00 0.94; Rh(s) -0.02 -1.57 -0.06; Rh(s) -1.36 0.77 -0.06; Rh(s) 1.31 0.78 -0.13; C(l) -2.71 1.53 1.31; C(l) 0.01 -3.11 1.36; C(l) 4.03 -0.82 1.34"}, "notes": ["Some of the clean face's values are from a cell of another width."], "run_times": ["a search for a fragment's layers with the learned potential PET-MAD (162 atoms): 3,281 s on 16 vCPUs (AMD EPYC).", "anneals by molecular dynamics, and relaxations with a learned potential, and not DFT (118 atoms): 119 s on one shared H100.", "relaxations with a learned potential, and not DFT, 2 runs (118 to 119 atoms): 2 s each on one shared H100.", "rev-vdW-DF2 relaxation of a slab in our DFT code, 8 runs (118 to 119 atoms): 148 to 1,410 s each on 16 vCPUs (AMD EPYC, Intel Xeon).", "rev-vdW-DF2 single point on a slab in our DFT code, with a search for lower electronic states, 3 runs (118 to 119 atoms): 151 to 885 s each on 16 vCPUs (AMD EPYC, Intel Xeon).", "a search for a fragment's poses with the learned potential PET-MAD (101 atoms): 57 s on 16 vCPUs (AMD EPYC).", "a search for a fragment's poses among spectators with the learned potential PET-MAD (119 atoms): 224 s on 16 vCPUs (Intel Xeon).", "a run of our DFT code that needed more memory (118 atoms): 938 s on 16 vCPUs (AMD EPYC).", "rev-vdW-DF2 single point on a slab in our DFT code, with a search for lower electronic states (118 atoms): 984 s on 32 vCPUs (Intel Xeon).", "r²SCAN+rVV10 single point on a slab in our DFT code, with a search for lower electronic states, 2 runs (118 to 119 atoms): 377 to 1,158 s each on 16 vCPUs (AMD EPYC, Intel Xeon).", "optB88-vdW single point on a slab in our DFT code, with a search for lower electronic states, 2 runs (118 to 119 atoms): 86 to 240 s each on 16 vCPUs (AMD EPYC, Intel Xeon).", "RPBE single point on a slab in our DFT code, with a search for lower electronic states, 2 runs (118 to 119 atoms): 123 to 252 s each on 16 vCPUs (Intel Xeon).", "rev-vdW-DF2 force constants of an adsorbate by finite differences in our DFT code (119 atoms): 184 s on 16 vCPUs (AMD EPYC)."]}